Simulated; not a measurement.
{"material": "Zn₀.₈₁₂₅Cd₀.₀₆₂₅Mg₀.₁₂₅Te/GaSb on GaSb(110)", "family": "junctions between semiconductors of different families", "design": {"substrate": "GaSb", "face": "110", "first": "Zn0.8125Cd0.0625Mg0.125Te", "second": "GaSb"}, "junction": "Zn₀.₈₁₂₅Cd₀.₀₆₂₅Mg₀.₁₂₅Te/GaSb on GaSb(110)", "substrate": "GaSb", "face": "110", "method": "VASP. Each layer is strained to the substrate's lattice and relaxed in r²SCAN+rVV10. Its band edges are HSE06's, plus the shift that spin–orbit coupling gives the valence edge in r²SCAN. A superlattice of the two, relaxed in r²SCAN, lines them up. An alloy's conduction edge is the centre of its lowest unfolded valley. Its valence edge comes from the centre of its cell's three top levels, split again by the standard three-band formula, with its parents' calculated splitting under this strain and the cell's own strength of spin–orbit coupling.", "check_against_measurements": {"summary": "Against 14 measured junctions between families, the barrier for holes missed by 0.38 eV on average and by up to 0.75. Ten have germanium or its tin alloy as one side, six of them from one laboratory, and all ten steps came out too large in size. Only two join a III–V to a II–VI, and both came out about 0.2 eV too small. The other two, with silicon and copper chloride, came out 0.6 eV too small, and silicon-rich layers were left out of these rules after that was seen. Ten were measured on (001), where the offset depends on the interface's make-up, and all were calculated on (110). Barriers for electrons missed by 0.34 on average, their changes were no better than predicting none, and the gaps weren't scored.", "properties": {"barrier for holes": {"bar": "missed, with values 0.38 eV off on average against a bar of 0.34, though its error in a change is 0.17 where predicting no change has 0.49", "least_change_taken_as_resolved": "0.65 eV"}}, "failed": {"barrier for electrons": "an error in a change of 0.34 eV, against a bar of 0.17 and 0.33 for predicting no change"}}, "limits": "The atoms are at rest and the interfaces abrupt. Each layer is taken as coherent and uniform, whether or not it could be grown so. This method's gaps are mostly too small, by up to about 0.3 eV in cubic III–V compounds, 0.5 in cubic II–VI ones and 0.9 in ZnO, so it can close a narrow gap that is really open. Real interfaces between families mix and dope each other, which is left out. Against the centre of the top levels in cells of 256 atoms, in r²SCAN without spin–orbit coupling, an alloy's valence edge was mostly within 0.04 eV, but up to 0.12 too low in alloys of very unlike anions, whose highest, partly localised level lay up to 0.18 above it. The small cell also mixes the valleys, so the conduction edge can lie 0.3 eV above the cell's lowest level, and is then uncertain by about 0.1.", "definition": "A barrier is the step in energy that a carrier meets in passing from the first layer into the second, as the mean of the superlattice's two interfaces. For electrons it is the second layer's conduction edge less the first's, and for holes the first layer's valence edge less the second's.", "barriers_eV": {"HSE06": {"electrons": -0.541, "holes": -0.874}, "HSE06 with spin–orbit coupling": {"electrons": -0.541, "holes": -0.835}}, "alignment_as_calculated": "of type I, with both carriers in the second layer, though its smaller barrier is near enough to zero for the method's error to change the type", "first_layer": {"material": "Zn0.8125Cd0.0625Mg0.125Te", "cell": "one special quasirandom structure of 32 atoms", "unstrained_a_by_Vegards_law_A": 6.16, "mean_strain_in_plane_percent": -0.83, "strain_along_growth_axis_percent": 0.65, "mean_tensile_stress_in_plane_GPa": -0.7, "mean_bond_lengths_A": {"Cd–Te": 2.783, "Mg–Te": 2.746, "Zn–Te": 2.637}, "band_gap_eV": {"HSE06": 2.229, "HSE06 with spin–orbit coupling": 1.97}, "HSE06_valleys_above_conduction_edge_eV": {"Γ": [0.0], "L": [0.54, 0.55, 0.43, 0.43], "X": [0.81, 0.77, 0.69], "Δ": [0.8, 0.79, 0.7]}, "splitting_of_top_two_valence_bands_from_its_parents_under_this_strain_eV": 0.06, "small_cells_own_highest_level_above_the_valence_edge_eV": -0.002, "structure_before_relaxing": {"cell_A": [[8.639, 0.0, 0.0], [0.0, 12.218, 0.0], [0.0, 0.0, 8.755]], "symbols": ["Zn", "Te", "Zn", "Te", "Zn", "Te", "Cd", "Te", "Zn", "Te", "Zn", "Te", "Zn", "Te", "Mg", "Te", "Zn", "Te", "Zn", "Te", "Mg", "Te", "Zn", "Te", "Zn", "Te", "Zn", "Te", "Zn", "Te", "Zn", "Te"], "positions_A": [[0.0, 0.0, 1.094], [0.0, 1.527, 3.283], [2.16, 3.054, 3.283], [2.16, 4.582, 1.094], [0.0, 0.0, 5.472], [0.0, 1.527, 7.661], [2.16, 3.054, 7.661], [2.16, 4.582, 5.472], [0.0, 6.109, 1.094], [0.0, 7.636, 3.283], [2.16, 9.164, 3.283], [2.16, 10.691, 1.094], [0.0, 6.109, 5.472], [0.0, 7.636, 7.661], [2.16, 9.164, 7.661], [2.16, 10.691, 5.472], [4.32, 0.0, 1.094], [4.32, 1.527, 3.283], [6.48, 3.054, 3.283], [6.48, 4.582, 1.094], [4.32, 0.0, 5.472], [4.32, 1.527, 7.661], [6.48, 3.054, 7.661], [6.48, 4.582, 5.472], [4.32, 6.109, 1.094], [4.32, 7.636, 3.283], [6.48, 9.164, 3.283], [6.48, 10.691, 1.094], [4.32, 6.109, 5.472], [4.32, 7.636, 7.661], [6.48, 9.164, 7.661], [6.48, 10.691, 5.472]]}, "structure_after_relaxing": {"cell_A": [[8.639, 0.0, 0.0], [0.0, 12.218, 0.0], [0.0, 0.0, 8.768]], "symbols": ["Zn", "Te", "Zn", "Te", "Zn", "Te", "Cd", "Te", "Zn", "Te", "Zn", "Te", "Zn", "Te", "Mg", "Te", "Zn", "Te", "Zn", "Te", "Mg", "Te", "Zn", "Te", "Zn", "Te", "Zn", "Te", "Zn", "Te", "Zn", "Te"], "positions_A": [[-0.033, 0.002, 1.132], [-0.017, 1.543, 3.287], [2.139, 3.08, 3.265], [2.153, 4.68, 1.188], [-0.033, -0.002, 5.441], [-0.095, 1.427, 7.669], [2.14, 3.086, 7.676], [2.16, 4.658, 5.373], [-0.03, 6.124, 1.123], [-0.01, 7.635, 3.275], [2.153, 9.151, 3.274], [2.162, 10.753, 1.178], [-0.032, 6.116, 5.442], [-0.065, 7.539, 7.674], [2.141, 9.166, 7.693], [2.098, 10.688, 5.405], [4.354, 0.0, 1.14], [4.325, 1.613, 3.215], [6.491, 3.09, 3.275], [6.493, 4.578, 1.105], [4.358, 0.02, 5.45], [4.42, 1.498, 7.755], [6.5, 3.085, 7.689], [6.481, 4.554, 5.474], [4.355, 6.121, 1.124], [4.332, 7.648, 3.286], [6.489, 9.151, 3.278], [6.48, 10.652, 1.109], [4.354, 6.118, 5.448], [4.378, 7.559, 7.671], [6.487, 9.13, 7.692], [6.546, 10.587, 5.48]]}}, "second_layer": {"material": "GaSb", "cell": "four atoms", "unstrained_a_by_Vegards_law_A": 6.109, "mean_strain_in_plane_percent": 0.0, "strain_along_growth_axis_percent": 0.0, "mean_tensile_stress_in_plane_GPa": -0.1, "mean_bond_lengths_A": {"Ga–Sb": 2.645}, "band_gap_eV": {"HSE06": 0.815, "HSE06 with spin–orbit coupling": 0.593}, "HSE06_valleys_above_conduction_edge_eV": {"Γ": [-0.0], "L": [0.19, 0.19, 0.19, 0.19], "Δ": [0.55, 0.55, 0.55], "X": [0.6, 0.6, 0.6]}, "r2SCAN_splitting_of_top_two_valence_bands_eV": 0.0, "structure_before_relaxing": {"cell_A": [[4.32, 0.0, 0.0], [0.0, 6.109, 0.0], [0.0, 0.0, 4.32]], "symbols": ["Ga", "Sb", "Ga", "Sb"], "positions_A": [[0.0, 0.0, 1.08], [0.0, 1.527, 3.24], [2.16, 3.054, 3.24], [2.16, 4.582, 1.08]]}, "structure_after_relaxing": {"cell_A": [[4.32, 0.0, 0.0], [0.0, 6.109, 0.0], [0.0, 0.0, 4.32]], "symbols": ["Ga", "Sb", "Ga", "Sb"], "positions_A": [[0.0, 0.0, 1.08], [0.0, 1.527, 3.24], [2.16, 3.054, 3.24], [2.16, 4.582, 1.08]]}}, "superlattice_before_relaxing": {"cell_A": [[8.639, 0.0, 0.0], [0.0, 12.218, 0.0], [0.0, 0.0, 34.815]], "symbols": ["Zn", "Te", "Zn", "Te", "Zn", "Te", "Cd", "Te", "Zn", "Te", "Zn", "Te", "Zn", "Te", "Mg", "Te", "Zn", "Te", "Zn", "Te", "Mg", "Te", "Zn", "Te", "Zn", "Te", "Zn", "Te", "Zn", "Te", "Zn", "Te", "Zn", "Te", "Zn", "Te", "Zn", "Te", "Cd", "Te", "Zn", "Te", "Zn", "Te", "Zn", "Te", "Mg", "Te", "Zn", "Te", "Zn", "Te", "Mg", "Te", "Zn", "Te", "Zn", "Te", "Zn", "Te", "Zn", "Te", "Zn", "Te", "Ga", "Sb", "Ga", "Sb", "Ga", "Sb", "Ga", "Sb", "Ga", "Sb", "Ga", "Sb", "Ga", "Sb", "Ga", "Sb", "Ga", "Sb", "Ga", "Sb", "Ga", "Sb", "Ga", "Sb", "Ga", "Sb", "Ga", "Sb", "Ga", "Sb", "Ga", "Sb", "Ga", "Sb", "Ga", "Sb", "Ga", "Sb", "Ga", "Sb", "Ga", "Sb", "Ga", "Sb", "Ga", "Sb", "Ga", "Sb", "Ga", "Sb", "Ga", "Sb", "Ga", "Sb", "Ga", "Sb", "Ga", "Sb", "Ga", "Sb", "Ga", "Sb", "Ga", "Sb"], "positions_A": [[8.607, 0.002, 1.132], [8.623, 1.543, 3.287], [2.139, 3.08, 3.265], [2.153, 4.68, 1.188], [8.606, 12.216, 5.441], [8.544, 1.427, 7.669], [2.14, 3.086, 7.676], [2.16, 4.658, 5.373], [8.609, 6.124, 1.123], [8.629, 7.635, 3.275], [2.153, 9.151, 3.274], [2.162, 10.753, 1.178], [8.607, 6.116, 5.442], [8.574, 7.539, 7.674], [2.141, 9.166, 7.693], [2.098, 10.688, 5.405], [4.354, 0.0, 1.14], [4.325, 1.613, 3.215], [6.491, 3.09, 3.275], [6.493, 4.578, 1.105], [4.358, 0.02, 5.45], [4.42, 1.498, 7.755], [6.5, 3.085, 7.689], [6.481, 4.554, 5.474], [4.355, 6.121, 1.124], [4.332, 7.648, 3.286], [6.489, 9.151, 3.278], [6.48, 10.652, 1.109], [4.354, 6.118, 5.448], [4.378, 7.559, 7.671], [6.487, 9.13, 7.692], [6.546, 10.587, 5.48], [8.607, 0.002, 9.9], [8.623, 1.543, 12.055], [2.139, 3.08, 12.033], [2.153, 4.68, 9.955], [8.606, 12.216, 14.208], [8.544, 1.427, 16.436], [2.14, 3.086, 16.444], [2.16, 4.658, 14.141], [8.609, 6.124, 9.891], [8.629, 7.635, 12.043], [2.153, 9.151, 12.042], [2.162, 10.753, 9.946], [8.607, 6.116, 14.21], [8.574, 7.539, 16.442], [2.141, 9.166, 16.461], [2.098, 10.688, 14.173], [4.354, 0.0, 9.907], [4.325, 1.613, 11.983], [6.491, 3.09, 12.043], [6.493, 4.578, 9.873], [4.358, 0.02, 14.218], [4.42, 1.498, 16.523], [6.5, 3.085, 16.457], [6.481, 4.554, 14.241], [4.355, 6.121, 9.891], [4.332, 7.648, 12.054], [6.489, 9.151, 12.046], [6.48, 10.652, 9.877], [4.354, 6.118, 14.216], [4.378, 7.559, 16.439], [6.487, 9.13, 16.46], [6.546, 10.587, 14.248], [0.0, -0.0, 18.616], [0.0, 1.527, 20.775], [2.16, 3.054, 20.775], [2.16, 4.582, 18.616], [0.0, -0.0, 22.935], [0.0, 1.527, 25.095], [2.16, 3.054, 25.095], [2.16, 4.582, 22.935], [0.0, -0.0, 27.255], [0.0, 1.527, 29.415], [2.16, 3.054, 29.415], [2.16, 4.582, 27.255], [0.0, -0.0, 31.575], [0.0, 1.527, 33.735], [2.16, 3.054, 33.735], [2.16, 4.582, 31.575], [0.0, 6.109, 18.616], [0.0, 7.636, 20.775], [2.16, 9.164, 20.775], [2.16, 10.691, 18.616], [0.0, 6.109, 22.935], [0.0, 7.636, 25.095], [2.16, 9.164, 25.095], [2.16, 10.691, 22.935], [0.0, 6.109, 27.255], [0.0, 7.636, 29.415], [2.16, 9.164, 29.415], [2.16, 10.691, 27.255], [0.0, 6.109, 31.575], [0.0, 7.636, 33.735], [2.16, 9.164, 33.735], [2.16, 10.691, 31.575], [4.32, -0.0, 18.616], [4.32, 1.527, 20.775], [6.48, 3.054, 20.775], [6.48, 4.582, 18.616], [4.32, -0.0, 22.935], [4.32, 1.527, 25.095], [6.48, 3.054, 25.095], [6.48, 4.582, 22.935], [4.32, -0.0, 27.255], [4.32, 1.527, 29.415], [6.48, 3.054, 29.415], [6.48, 4.582, 27.255], [4.32, -0.0, 31.575], [4.32, 1.527, 33.735], [6.48, 3.054, 33.735], [6.48, 4.582, 31.575], [4.32, 6.109, 18.616], [4.32, 7.636, 20.775], [6.48, 9.164, 20.775], [6.48, 10.691, 18.616], [4.32, 6.109, 22.935], [4.32, 7.636, 25.095], [6.48, 9.164, 25.095], [6.48, 10.691, 22.935], [4.32, 6.109, 27.255], [4.32, 7.636, 29.415], [6.48, 9.164, 29.415], [6.48, 10.691, 27.255], [4.32, 6.109, 31.575], [4.32, 7.636, 33.735], [6.48, 9.164, 33.735], [6.48, 10.691, 31.575]]}, "superlattice_after_relaxing": {"cell_A": [[8.639, 0.0, 0.0], [0.0, 12.218, 0.0], [0.0, 0.0, 34.815]], "symbols": ["Zn", "Te", "Zn", "Te", "Zn", "Te", "Cd", "Te", "Zn", "Te", "Zn", "Te", "Zn", "Te", "Mg", "Te", "Zn", "Te", "Zn", "Te", "Mg", "Te", "Zn", "Te", "Zn", "Te", "Zn", "Te", "Zn", "Te", "Zn", "Te", "Zn", "Te", "Zn", "Te", "Zn", "Te", "Cd", "Te", "Zn", "Te", "Zn", "Te", "Zn", "Te", "Mg", "Te", "Zn", "Te", "Zn", "Te", "Mg", "Te", "Zn", "Te", "Zn", "Te", "Zn", "Te", "Zn", "Te", "Zn", "Te", "Ga", "Sb", "Ga", "Sb", "Ga", "Sb", "Ga", "Sb", "Ga", "Sb", "Ga", "Sb", "Ga", "Sb", "Ga", "Sb", "Ga", "Sb", "Ga", "Sb", "Ga", "Sb", "Ga", "Sb", "Ga", "Sb", "Ga", "Sb", "Ga", "Sb", "Ga", "Sb", "Ga", "Sb", "Ga", "Sb", "Ga", "Sb", "Ga", "Sb", "Ga", "Sb", "Ga", "Sb", "Ga", "Sb", "Ga", "Sb", "Ga", "Sb", "Ga", "Sb", "Ga", "Sb", "Ga", "Sb", "Ga", "Sb", "Ga", "Sb", "Ga", "Sb", "Ga", "Sb"], "positions_A": [[8.634, -0.0, 1.084], [8.623, 1.465, 3.296], [2.133, 3.003, 3.214], [2.148, 4.556, 1.08], [8.598, 12.136, 5.434], [8.539, 1.35, 7.656], [2.134, 3.011, 7.627], [2.157, 4.587, 5.321], [8.631, 6.107, 1.042], [8.627, 7.537, 3.262], [2.145, 9.054, 3.229], [2.154, 10.651, 1.114], [8.602, 6.04, 5.432], [8.578, 7.47, 7.658], [2.147, 9.091, 7.641], [2.089, 10.607, 5.352], [4.314, -0.005, 1.038], [4.312, 1.526, 3.195], [6.483, 3.005, 3.257], [6.479, 4.559, 1.113], [4.344, -0.067, 5.425], [4.411, 1.413, 7.727], [6.49, 3.001, 7.667], [6.477, 4.474, 5.455], [4.316, 6.106, 1.071], [4.323, 7.559, 3.287], [6.485, 9.06, 3.254], [6.475, 10.661, 1.135], [4.352, 6.041, 5.445], [4.377, 7.485, 7.66], [6.487, 9.056, 7.67], [6.535, 10.508, 5.452], [8.608, -0.076, 9.881], [8.623, 1.464, 12.032], [2.139, 3.001, 11.994], [2.152, 4.599, 9.916], [8.602, 12.124, 14.177], [8.55, 1.383, 16.386], [2.138, 3.083, 16.477], [2.16, 4.569, 14.105], [8.609, 6.049, 9.873], [8.626, 7.556, 12.026], [2.151, 9.069, 11.99], [2.16, 10.669, 9.896], [8.607, 6.019, 14.185], [8.567, 7.481, 16.411], [2.15, 9.1, 16.413], [2.093, 10.601, 14.121], [4.35, -0.077, 9.887], [4.322, 1.525, 11.972], [6.487, 3.007, 12.003], [6.49, 4.502, 9.843], [4.347, -0.073, 14.206], [4.417, 1.45, 16.501], [6.504, 3.07, 16.476], [6.48, 4.464, 14.2], [4.352, 6.044, 9.875], [4.331, 7.57, 12.032], [6.487, 9.075, 12.009], [6.478, 10.579, 9.848], [4.355, 6.021, 14.181], [4.395, 7.501, 16.391], [6.49, 9.128, 16.482], [6.538, 10.507, 14.208], [-0.013, -0.012, 18.699], [-0.0, 1.619, 20.783], [2.167, 3.142, 20.824], [2.165, 4.683, 18.697], [0.009, 0.086, 22.948], [0.005, 1.612, 25.114], [2.164, 3.138, 25.141], [2.164, 4.659, 22.984], [0.001, 0.083, 27.274], [0.002, 1.609, 29.437], [2.161, 3.139, 29.446], [2.161, 4.669, 27.292], [-0.002, 0.096, 31.605], [-0.002, 1.548, 33.806], [2.157, 3.05, 33.676], [2.159, 4.675, 31.599], [-0.023, 6.122, 18.736], [0.003, 7.749, 20.809], [2.171, 9.274, 20.803], [2.169, 10.747, 18.625], [0.009, 6.193, 22.954], [0.005, 7.721, 25.116], [2.164, 9.247, 25.133], [2.166, 10.773, 22.977], [0.001, 6.193, 27.275], [0.001, 7.718, 29.434], [2.161, 9.245, 29.447], [2.162, 10.774, 27.289], [-0.002, 6.207, 31.601], [-0.003, 7.675, 33.789], [2.16, 9.172, 33.685], [2.16, 10.785, 31.598], [4.348, -0.012, 18.748], [4.334, 1.621, 20.815], [6.487, 3.148, 20.81], [6.497, 4.58, 18.601], [4.322, 0.086, 22.967], [4.324, 1.615, 25.122], [6.486, 3.141, 25.124], [6.485, 4.672, 22.966], [4.322, 0.082, 27.274], [4.321, 1.613, 29.428], [6.482, 3.138, 29.446], [6.482, 4.666, 27.285], [4.32, 0.096, 31.585], [4.317, 1.548, 33.776], [6.477, 3.052, 33.69], [6.48, 4.673, 31.605], [4.364, 6.116, 18.71], [4.334, 7.74, 20.795], [6.487, 9.266, 20.815], [6.486, 10.673, 18.592], [4.321, 6.192, 22.949], [4.324, 7.72, 25.113], [6.485, 9.248, 25.124], [6.484, 10.786, 22.971], [4.322, 6.193, 27.275], [4.321, 7.717, 29.438], [6.482, 9.244, 29.448], [6.481, 10.772, 27.287], [4.32, 6.206, 31.607], [4.318, 7.667, 33.803], [6.475, 9.176, 33.695], [6.478, 10.784, 31.601]]}, "run_times": ["r²SCAN+rVV10 relaxation of a strained layer in VASP, 2 runs (4 to 32 atoms): 118 to 2,298 s each on 16 vCPUs (AMD EPYC, Intel Xeon).", "r²SCAN and HSE06 levels of a strained layer in VASP, 2 runs (4 to 32 atoms): 167 to 2,329 s each on 16 vCPUs (Intel Xeon).", "r²SCAN levels of a strained layer, without and with spin–orbit coupling, in VASP, 2 runs (4 to 32 atoms): 142 to 622 s each on 16 vCPUs (AMD EPYC).", "r²SCAN relaxation of the superlattice in VASP (128 atoms): 2,506 s on 60 vCPUs (Intel Xeon)."]}